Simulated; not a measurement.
{"formula": "MnVO4", "space_group": "Cm", "property": "magnetic ground state among collinear orders", "method": {"name": "r²SCAN+U (U = 1.7 eV on Mn and 1 eV on V)", "program": "dft", "known_error": "On oxides and halides with a U in our tests, it told rightly whether a magnet has a net moment or is an antiferromagnet in 158 of 184, missed measured ordered moments by 0.3 μB on average, and gave an order to 10 of 11 that really have none. Its competing phases and elements may have used any of our builds. Put on one zero, their energies agreed within 0.13 meV per atom in nine of ten, but about one magnetic run in fifty ended in another state."}, "notes": ["The moments are spins alone, and a site's is that within a sphere whose radius is about 0.4 of its atom's shortest bond.", "A label such as Mn2 counts that element's sites, in the structure's order.", "In our tests on oxides, the gap in r²SCAN with a U missed measured ones by 0.5 eV on average, and was about as often too wide as too narrow."], "caution": "Some of these results are doubtful; see the notes after them.", "values": {"magnetic_order": "antiferromagnetic", "kind_of_order_is_decided_in_this_method": false, "net_moment_μB_per_formula_unit": 0.0, "site_moments_μB": {"Mn2": [3.21, -3.21, 3.18, -3.18], "Mn1": [3.36, -3.36], "V1": [0.22, -0.22, 0.11, -0.11], "V2": [0.15, -0.15, 0.09, -0.09], "O5": [0.04, -0.04], "O2": [0.06, -0.06, 0.01, -0.01], "O3": [0.05, -0.05]}, "list_of_orders": [{"order": "parallel spins", "energy_meV_per_magnetic_atom": 0}, {"order": "the ground state's order (spins opposed in 1/4 of the Mn–Mn pairs at 3.55 Å and 1/4 at 3.69 Å)", "energy_meV_per_magnetic_atom": 14.0}, {"order": "spins opposed in none of the Mn–Mn pairs at 3.55 Å and half at 3.69 Å", "energy_meV_per_magnetic_atom": 16.9}, {"order": "spins opposed in half of the Mn–Mn pairs at 3.55 Å and none at 3.69 Å", "energy_meV_per_magnetic_atom": 25}, {"order": "spins opposed in all of the Mn–Mn pairs at 3.55 Å and none at 3.69 Å", "energy_meV_per_magnetic_atom": 28}]}, "structure": {"cell": {"a": 8.968, "b": 6.396, "c": 5.721, "beta": 129.38}, "sites": [["Mn", "2a", 0, 0, 0], ["Mn", "2a", 0.4797, 0, 0.2317], ["V", "2a", 0.038, 0, 0.5323], ["V", "2a", 0.5152, 0, 0.7436], ["O", "2a", 0.2814, 0, 0.7735], ["O", "2a", 0.3154, 0, 0.3284], ["O", "2a", 0.6439, 0, 0.1349], ["O", "2a", 0.6813, 0, 0.6964], ["O", "4b", 0.4879, 0.3124, 0.2509], ["O", "4b", 0.4896, 0.3072, 0.7273]], "relaxed_in": "r²SCAN+U (U = 1.7 eV on Mn and 1 eV on V)", "starting_structure": "a calculated one from the Alexandria database"}, "ground_state": {"method": "r²SCAN+U", "program": "dft", "energy_above_hull_meV_per_atom": 39}, "notes_on_the_results": {"notes": ["The lowest orders lie so close that the rougher and the final runs rank them differently, so the kind of order isn't decided.", "By their coarse meshes of k-points, the list's energies can be several meV off.", "The crystal's relaxation began in space group Cc with 12 atoms in the primitive cell, and didn't keep that symmetry.", "Another structure of this formula, one from the Materials Project in space group Imma, lies 34 meV per atom below the crystal.", "Spins are parallel out to 3.51 Å, and opposed in half of the Mn1–Mn2 pairs at 3.61 Å and in half at 3.88 Å. The spins form (100) layers 3.5 Å apart, two up and two down.", "This is the lowest state found from 11 collinear starts. The list's distances and energies, per Mn, are from rougher runs with fewer k-points, on the structure relaxed from parallel spins. With the two compared states relaxed and with the full k-points, this state lies 1.1 meV per Mn below parallel spins. The list leaves out further states, from +25 up.", "This order ends lower than in the list, after a relaxation that strains the crystal by up to 4.2% and shifts atoms by up to 0.23 Å.", "The electrons with a U may settle in several states, and this is the lowest that a search found in this cell."]}}